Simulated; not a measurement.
{"formula": "LiIrSb", "space_group": "P4/nmm", "property": "orbital make-up of the electronic states", "method": {"name": "r²SCAN, with Löwdin's projections of the states", "program": "our DFT code", "known_error": "In our tests on 61 crystals, our DFT code and VASP agreed within 0.05 eV on a centre and 1 point on a share nine times in ten, but another choice of orbitals often changes a share by 10 to 60% of itself, and typically moves a centre by 0.1 eV, or by 0.3 for an early metal's d and 0.7 for a metal's p."}, "notes": ["Our DFT code projects the states on free atoms' orbitals, made orthogonal by Löwdin's method, and our own script averages over energy, so counts and shares are approximate.", "A shell's centre is the mean energy of the middle 80% of its filled states, over all its element's atoms, and its marks are the means around their 10% and 90% points. Its count includes its share of the bonds, so a formally empty shell has one too.", "Energies are from the Fermi level, and states are counted down to −12 eV, or −17 for Sb 5s and Sb 5p. A shell may have gaps between its marks, so its centre is a mean and needn't be a level. Weight in a distant band can pull a mark far out, and the centre too.", "Densities of states are of both spins, and are converged to about 5%, except beside narrow peaks and in dips. Those at the Fermi level are averaged over about 0.1 eV, so beside a steep edge they take in its tail.", "The rest of the states lies in shells that aren't named, such as most elements' outer s, or in no orbital, as between the atoms. Most metals' empty p shells aren't projected on, so their neighbours' counts and shares take in part of that weight.", "These states are calculated without spin–orbit coupling, which would split Ir 5d and Sb 5p."], "structure": {"origin_choice": 2, "cell": {"a": 4.163, "c": 6.353}, "sites": [["Li", "2c", 0.25, 0.25, 0.2836], ["Ir", "2a", 0.75, 0.25, 0], ["Sb", "2c", 0.25, 0.25, 0.7421]], "relaxed_in": "r²SCAN", "starting_structure": "a calculated one from the Alexandria database"}, "values": {"filled_shells": {"Ir 5d": {"electrons_per_atom": 8.2, "centre_eV": -3.21, "lower_mark_eV": -5.5, "upper_mark_eV": -1.4}, "Sb 5s": {"electrons_per_atom": 1.6, "centre_eV": -10.13, "lower_mark_eV": -11.5, "upper_mark_eV": -4.1}, "Sb 5p": {"electrons_per_atom": 3.6, "centre_eV": -3.97, "lower_mark_eV": -6.2, "upper_mark_eV": -1.1}}, "states_at_the_fermi_level_per_eV_per_atom": 0.46, "mean_states_per_eV_per_atom_in_ranges_from_the_fermi_level": {"−1.5 to 0 eV": 0.32, "−0.3 to 0 eV": 0.42, "0 to 0.3 eV": 0.4, "0 to 1.5 eV": 0.45}, "shares_at_the_fermi_level_percent": {"Sb 5p": 42, "Ir 5d": 37, "Sb 5s": 2, "the rest": 19}, "states_at_the_fermi_level_per_eV_per_atom_of_its_element": {"Ir 5d": 0.5, "Sb 5s": 0.031, "Sb 5p": 0.58}}, "ground_state": {"method": "r²SCAN", "program": "our DFT code", "energy_above_hull_meV_per_atom": 0, "magnetic_order": "none"}, "notes_on_the_results": {"notes": ["Within 1.5 eV of the Fermi level the density of states, per eV and atom and averaged over about 0.1 eV, is highest (0.63) at +0.80 eV. Within 1.5 eV of the Fermi level it is lowest (0.19) at −0.70 eV."]}, "run_times": {"this_property": ["Our DFT code, r²SCAN single point with density of states (6 atoms, 486 k-points, 2,816-point k-mesh for the density of states): 41 s on 4 vCPUs (Intel Xeon)."]}}